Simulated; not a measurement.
{"formula": "SrSnF4", "space_group": "P4/nmm", "property": "band gap", "method": {"name": "HSE06, without phonons or spin–orbit coupling, but for the values that name the coupling", "program": "dft", "known_error": "In our tests on ten ionic halides to which it gave 4 to 6 eV, HSE06 was 1.1 to 2.6 eV narrower than the measured band gap."}, "notes": ["HSE06's band edges were sought on its k-mesh, at points where the ground state's bands lie at or near their edges, and where its own levels pointed to a narrower gap. So a place that symmetry doesn't fix is usually taken from those bands, and is only rough.", "The change that spin–orbit coupling makes to the gap is from HSE06 made self-consistent with it.", "Coordinates of k are in the reciprocal axes of the conventional cell."], "caution": "The crystal's structure or ground state is in some doubt; see the notes after the results.", "values": {"band_gap_eV": 4.29, "gap_type": "indirect", "valence_top_at": "near k = (0.2, 0.2, 0.05)", "conduction_bottom_at": "M", "least_direct_gap_eV": 4.54, "least_direct_gap_at": "M", "band_gap_with_spin_orbit_eV": 4.27, "least_direct_gap_with_spin_orbit_eV": 4.53}, "structure": {"origin_choice": 2, "cell": {"a": 4.232, "c": 10.268}, "sites": [["Sr", "2c", 0.25, 0.25, 0.1224], ["Sn", "2c", 0.25, 0.25, 0.628], ["F", "2a", 0.75, 0.25, 0], ["F", "2c", 0.25, 0.25, 0.8291], ["F", "4f", 0.75, 0.25, 0.303]], "relaxed_in": "r²SCAN+rVV10", "starting_structure": "a calculated one from the Materials Cloud three-dimensional crystals database, as copied in the data set Massive Atomic Diversity"}, "ground_state": {"method": "r²SCAN+rVV10", "program": "dft", "energy_above_hull_meV_per_atom": 15, "band_gap_eV": 3.68, "band_gap_with_spin_orbit_eV": 3.66, "magnetic_order": "none"}, "notes_on_the_results": {"notes": ["The remaining notes are on the crystal's structure and ground state.", "Learned potentials relaxed some other structures of this formula and put them higher, and DFT didn't calculate them, so one may still be lower."]}, "run_times": {"this_property": ["HSE06 single point with band energies, 2 runs (12 atoms): 11 s (18 k-points, bands at 2 k-points) and 13 s (36 k-points, bands at 1 k-point) on 16 vCPUs (AMD EPYC).", "HSE06+SOC single point with band energies (12 atoms, 18 k-points, bands at 2 k-points): 52 s on 16 vCPUs (AMD EPYC).", "Together these used 20 vCPU-minutes."]}}